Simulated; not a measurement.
{"formula": "LaCuO3", "space_group": "R-3c", "property": "shifts of the vibrations at Γ with pressure", "method": {"name": "harmonic modes at Γ, from force constants by displacements in r²SCAN, in cells with 2% less and more volume, with the shape and atoms relaxed, in the same magnetic order", "program": "The DFT code, with our own scripts for the modes and their slopes", "known_error": "We haven't tested a magnet's slopes against measurement, but in 14 insulators without moments, half of 62 measured slopes, all under 10 cm⁻¹ per GPa, were met within 0.4."}, "notes": ["A Grüneisen parameter is −d ln ν/d ln V, and a slope is that times the frequency over the bulk modulus, both at zero pressure and 0 K.", "In our tests, two codes' Grüneisen parameters differed by up to 0.15 for lines above 170 cm⁻¹, and mostly by up to 0.4 for those from 90 to 150, and none under 90 was compared. For a line near 90 cm⁻¹ that pressure softens fast, they were −5.9 and −4.4.", "Polar modes are taken at their transverse frequencies.", "The remaining notes are on the crystal's structure and ground state.", "The measured crystal that matches it was made under high pressure, and may be only metastable at normal pressure.", "r²SCAN can choose the wrong magnetic order, or give one to a crystal that really has none."], "caution": "The crystal's structure or ground state is in some doubt; see the notes after the results.", "structure": {"cell": {"a": 5.495, "c": 13.176}, "sites": [["La", "6a", 0, 0, 0.25], ["Cu", "6b", 0, 0, 0], ["O", "18e", 0.4471, 0, 0.25]], "relaxed_in": "r²SCAN", "starting_structure": "a measured one from the Crystallography Open Database"}, "values": {"highest_mode_slope_cm-1_per_GPa": 6.9, "highest_mode_gruneisen_parameter": 2.04, "least_gruneisen_parameter_of_modes_from_50_cm-1": -1.18, "modes": [{"frequency_cm-1": 60, "symmetry": "Eg", "allowed_in": "Raman", "gruneisen_parameter": 3.8, "slope_cm-1_per_GPa": 1.3, "kinetic_energy_and_motion": "O 85%"}, {"frequency_cm-1": 123, "symmetry": "A2g", "allowed_in": "neither Raman nor infrared", "gruneisen_parameter": 3.3, "slope_cm-1_per_GPa": 2.3, "kinetic_energy_and_motion": "La 99%"}, {"frequency_cm-1": 133, "symmetry": "A2u", "allowed_in": "infrared", "gruneisen_parameter": 4.0, "slope_cm-1_per_GPa": 3.0, "kinetic_energy_and_motion": "La 44%, O 30%, Cu 26%"}, {"frequency_cm-1": 157, "symmetry": "Eu", "allowed_in": "infrared", "gruneisen_parameter": 2.0, "slope_cm-1_per_GPa": 1.8, "kinetic_energy_and_motion": "La 42%, Cu 32%, O 26%"}, {"frequency_cm-1": 160, "symmetry": "Eg", "allowed_in": "Raman", "gruneisen_parameter": 0.4, "slope_cm-1_per_GPa": 0.3, "kinetic_energy_and_motion": "La 85%"}, {"frequency_cm-1": 238, "symmetry": "A1g", "allowed_in": "Raman", "gruneisen_parameter": -1.18, "slope_cm-1_per_GPa": -1.6, "kinetic_energy_and_motion": "O 100%"}, {"frequency_cm-1": 249, "symmetry": "Eu", "allowed_in": "infrared", "gruneisen_parameter": 1.56, "slope_cm-1_per_GPa": 2.2, "kinetic_energy_and_motion": "O 91%"}, {"frequency_cm-1": 310, "symmetry": "Eu", "allowed_in": "infrared", "gruneisen_parameter": 1.68, "slope_cm-1_per_GPa": 3.0, "kinetic_energy_and_motion": "Cu 95%"}, {"frequency_cm-1": 311, "symmetry": "A2u", "allowed_in": "infrared", "gruneisen_parameter": 1.08, "slope_cm-1_per_GPa": 1.9, "kinetic_energy_and_motion": "O 63%, Cu 37%"}, {"frequency_cm-1": 313, "symmetry": "A1u", "allowed_in": "neither Raman nor infrared", "gruneisen_parameter": 1.51, "slope_cm-1_per_GPa": 2.7, "kinetic_energy_and_motion": "Cu 97%"}, {"frequency_cm-1": 346, "symmetry": "A2g", "allowed_in": "neither Raman nor infrared", "gruneisen_parameter": 1.24, "slope_cm-1_per_GPa": 2.5, "kinetic_energy_and_motion": "O 99%"}, {"frequency_cm-1": 360, "symmetry": "Eu", "allowed_in": "infrared", "gruneisen_parameter": 0.94, "slope_cm-1_per_GPa": 1.9, "kinetic_energy_and_motion": "O 68%, Cu 32%"}, {"frequency_cm-1": 362, "symmetry": "A1u", "allowed_in": "neither Raman nor infrared", "gruneisen_parameter": 0.15, "slope_cm-1_per_GPa": 0.3, "kinetic_energy_and_motion": "O 97%"}, {"frequency_cm-1": 402, "symmetry": "Eg", "allowed_in": "Raman", "gruneisen_parameter": 0.83, "slope_cm-1_per_GPa": 1.9, "kinetic_energy_and_motion": "O 100%"}, {"frequency_cm-1": 437, "symmetry": "Eg", "allowed_in": "Raman", "gruneisen_parameter": 2.79, "slope_cm-1_per_GPa": 6.9, "kinetic_energy_and_motion": "O 100%; stretches Cu–O"}, {"frequency_cm-1": 558, "symmetry": "A2u", "allowed_in": "infrared", "gruneisen_parameter": 2.65, "slope_cm-1_per_GPa": 8.4, "kinetic_energy_and_motion": "O 88%; stretches Cu–O"}, {"frequency_cm-1": 577, "symmetry": "Eu", "allowed_in": "infrared", "gruneisen_parameter": 2.36, "slope_cm-1_per_GPa": 7.8, "kinetic_energy_and_motion": "O 92%; stretches Cu–O"}, {"frequency_cm-1": 599, "symmetry": "A2g", "allowed_in": "neither Raman nor infrared", "gruneisen_parameter": 2.04, "slope_cm-1_per_GPa": 6.9, "kinetic_energy_and_motion": "O 100%; stretches Cu–O"}], "bulk_modulus_GPa": 176, "percent_change_of_axes_for_1_percent_of_volume": {"a": 0.35, "c": 0.3}}, "ground_state": {"method": "r²SCAN", "program": "dft", "energy_above_hull_meV_per_atom": 0, "magnetic_order": "antiferromagnetic"}, "notes_on_the_results": {"notes": ["A separate calculation of its harmonic spectrum, by frozen waves, found no imaginary mode at its own wavevectors.", "The remaining notes are on the crystal's structure and ground state.", "Without a U, the gap in r²SCAN of a compound with moments on an open d shell can be several times too narrow."]}, "run_times": {"this_property": ["r²SCAN relaxation in a fixed cell, 5 runs (10 atoms, 7×7×7 k-mesh, spin-polarised): from 9 s (1 step) to 14 s (3 steps) on 16 vCPUs (AMD EPYC), summing to 53 s.", "r²SCAN finite-difference Γ-point phonons with their ground state, 4 runs (10 atoms, spin-polarised): from 4.5 min (6×6×6 k-mesh) to 10 min (9×9×9 k-mesh) on 16 vCPUs (AMD EPYC), summing to 34 min.", "Together these used 9.2 vCPU-hours."]}}